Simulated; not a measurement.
{"formula": "Ti6O", "space_group": "P-31c", "property": "plasma frequency and Fermi velocity", "method": {"name": "r²SCAN", "program": "The DFT code and BoltzTraP2 26.3.1", "known_error": "In our tests on 28 metals, its plasma frequencies missed the measured ones by 13% in the median and were mostly too high, most of all in the magnets Fe and FeSn, at 1.7 and 2.6 times the measured."}, "notes": ["BoltzTraP2 interpolated the bands from 2369 irreducible k-points. The sums over the Fermi surface are at 300 K, without spin–orbit coupling. The plasma frequency is Drude's, unscreened. All electrons are taken to have one mean free path λ, which isn't calculated. Correlations that make electrons heavier are left out."], "caution": "Some of these results are doubtful; see the notes after them.", "values": {"plasma_frequency_eV": 2.14, "rms_fermi_velocity_1e5_m_per_s": 2.22, "resistivity_times_mean_free_path_1e-16_ohm_m2": 25.0, "lowest_plasma_frequency_eV": 2.09, "highest_plasma_frequency_eV": 2.24, "resistivity_times_mean_free_path_along_best_axis_1e-16_ohm_m2": 22.3, "resistivity_times_mean_free_path_along_worst_axis_1e-16_ohm_m2": 26.6}, "structure": {"cell": {"a": 5.103, "c": 9.444}, "sites": [["Ti", "12i", -0.005, 0.3317, 0.619], ["O", "2c", "1/3", "2/3", 0.25]], "relaxed_in": "r²SCAN", "starting_structure": "a measured one from the Crystallography Open Database"}, "ground_state": {"method": "r²SCAN", "program": "dft", "energy_above_hull_meV_per_atom": 0, "magnetic_order": "none"}, "notes_on_the_results": {"notes": ["The plasma frequency is 2.09 eV in the ab plane and 2.24 along c, with a root mean square of 2.14.", "The resistivity times λ is 26.6 × 10⁻¹⁶ Ω m² in the ab plane and 22.3 along c, with a harmonic mean of 25.0.", "A check of the slopes at some points suggests that the interpolation makes the plasma frequency about 4% too low."]}, "run_times": {"this_property": ["r²SCAN single point with band energies, 10 runs (14 atoms, 320 k-points): from 5 s (bands at 50 k-points) to 96 s (bands at 1,184 k-points) on 16 vCPUs, summing to 5.3 min.", "BoltzTraP2, band interpolation and Boltzmann transport, 5 runs (14 atoms, 10 bands): from 4 s (50 irreducible k-points) to 45 s (2,369 irreducible k-points) on 4 vCPUs (AMD EPYC), summing to 64 s.", "Together these used 89 vCPU-minutes."]}}